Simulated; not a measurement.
{"material": "amorphous Ge₅Te₅₂Se₄₃", "nominal_atomic_percent": {"Ge": 5.0, "Se": 43.0, "Te": 52.0}, "how_its_cells_were_made": "A learned potential (a NEP) cooled 6 melts of about 100 atoms (starting temperature 1200 K) at 0.7 K/ps, under 0.3 GPa, and another, PET-MAD, annealed them. VASP, in r²SCAN+rVV10 without spin, then relaxed each glass's atoms and volume at 0 K. The melts were cooled under a load, which was chosen to bring six trial glasses near their measured densities. So fast a quench leaves more disorder than a real glass has, and the composition may really crystallise or unmix.", "cell": "Number 3 of 6. One cell's values scatter about the glass's.", "atoms_in_the_cell": {"Ge": 5, "Se": 43, "Te": 52}, "structure": {"method": "A learned potential's quench, last relaxed in r²SCAN+rVV10 by our DFT code.", "cubic_cell_side_angstrom": 14.964, "positions_angstrom": {"Ge": [[3.48, 7.3, 14.6], [0.12, 1.11, 4.25], [2.31, 7.11, 2.85], [12.91, 12.35, 12.53], [3.21, 4.93, 12.06]], "Se": [[9.2, 6.24, 8.52], [2.19, 8.75, 8.3], [3.72, 12.24, 6.35], [13.07, 0.17, 3.35], [6.93, 0.65, 12.81], [10.83, 12.47, 1.64], [1.09, 14.5, 5.82], [6.24, 0.53, 6.16], [0.7, 7.93, 11.87], [2.34, 8.06, 5.06], [5.48, 9.59, 4.44], [11.77, 8.23, 5.74], [11.01, 11.21, 11.77], [0.6, 8.2, 1.52], [14.87, 11.44, 11.54], [0.57, 2.83, 12.6], [13.41, 9.57, 6.84], [12.18, 6.09, 6.7], [14.44, 3.25, 5.12], [1.5, 4.87, 2.82], [11.77, 4.23, 11.12], [13.66, 11.55, 14.58], [3.83, 7.06, 11.14], [9.67, 10.89, 6.25], [1.86, 0.75, 7.67], [12.82, 2.67, 6.73], [6.06, 4.16, 14.06], [2.3, 5.27, 14.24], [12.79, 14.78, 12.21], [2.72, 11.34, 2.69], [8.02, 2.32, 9.16], [12.96, 3.31, 1.96], [5.04, 3.4, 12.03], [9.84, 0.19, 0.72], [4.3, 11.7, 13.11], [5.25, 7.46, 13.0], [13.23, 5.14, 12.72], [13.71, 5.47, 1.35], [1.66, 3.76, 10.7], [13.98, 3.03, 8.74], [4.44, 7.36, 1.82], [13.86, 10.73, 3.89], [8.36, 5.96, 12.2]], "Te": [[6.01, 0.85, 2.08], [1.86, 9.35, 14.62], [13.8, 14.65, 0.76], [6.59, 12.62, 9.83], [11.29, 6.35, 0.89], [2.84, 10.75, 9.74], [2.38, 1.21, 13.55], [12.32, 13.42, 6.15], [10.27, 0.23, 11.98], [10.23, 10.91, 8.73], [3.52, 3.18, 2.83], [8.1, 13.03, 6.15], [9.81, 7.46, 10.78], [12.72, 2.07, 14.69], [8.04, 7.26, 0.4], [13.16, 7.7, 12.33], [6.56, 9.98, 10.38], [7.07, 5.22, 2.01], [12.1, 13.1, 8.84], [5.81, 10.82, 6.72], [11.46, 10.21, 2.73], [4.28, 13.44, 11.3], [9.32, 3.66, 2.4], [8.43, 13.61, 2.15], [8.42, 9.42, 2.2], [5.59, 7.15, 7.02], [7.72, 2.45, 4.54], [12.76, 8.92, 9.21], [0.66, 6.46, 6.05], [4.69, 4.86, 5.63], [6.36, 12.21, 14.87], [0.5, 12.17, 9.15], [12.2, 8.89, 0.21], [4.44, 14.23, 0.53], [1.58, 1.35, 2.04], [7.56, 8.13, 4.56], [14.9, 0.7, 9.32], [4.11, 13.05, 3.95], [0.33, 7.28, 9.34], [9.15, 3.9, 6.57], [7.6, 2.03, 14.67], [8.91, 12.32, 13.07], [10.16, 0.1, 5.72], [2.46, 4.47, 7.07], [7.77, 9.86, 13.02], [9.63, 3.64, 12.29], [9.93, 0.48, 9.1], [0.93, 13.87, 13.75], [0.41, 12.54, 2.99], [10.76, 5.17, 4.59], [5.83, 1.16, 8.58], [6.72, 6.04, 9.23]]}}, "density": {"method": "The volume that VASP's r²SCAN+rVV10 gave after the learned potential's quench.", "known_error": "It was about 4% under the measured density in 32 chalcogenide glasses and films.", "g_per_cm3": 5.15}, "thermal_conductivity": {"method": "Calculated by the harmonic theory of Allen and Feldman, in r²SCAN+rVV10 without spin, by our plane-wave PAW DFT code. That relaxed the cell's atoms again at its volume, to 0.003 eV/Å, and found its force constants by perturbation theory, at 300 eV and Γ. They were interpolated to 4×4×4 wavevectors. The long-ranged forces of the Born charges are left out in this cell, where the filled and empty levels at that k-point, which may be a defect's, lie within 0.5 eV, and the levels there are smeared by 0.05 eV. A mode's diffusivity sums its couplings to the others by the heat flux, and we gave that sum's delta function a Gaussian's standard deviation of 0.28 meV, which is four spacings of the lower half of the modes. The modes have Bose–Einstein statistics, and the structure is frozen at every temperature. Anharmonicity, the long free paths of sound waves, any electrons' heat and a film's interfaces are left out.", "known_error": "It usually reads low, and it failed its check on changes. For about 35 chalcogenide glasses and films at room temperature, it gave a median of about 0.75 of the measured value, and 0.6 to 1.15 for eight in ten. Most bulk selenides read about 0.7, as did Ge₂Sb₂Te₅, the best-measured film, while one laboratory's films and two Te-rich glasses mostly read high. It followed the changes among bulk Ge–Ga–Se glasses, but among like tellurides it did worse than assuming none. Other temperatures are unchecked, and many such glasses soften or crystallise below 600 K.", "at_300_k_w_per_m_k": 0.13, "along_x_y_and_z_at_300_k_w_per_m_k": [0.124, 0.137, 0.128], "by_temperature_w_per_m_k": {"100 K": 0.124, "150 K": 0.127, "200 K": 0.129, "250 K": 0.129, "300 K": 0.13, "400 K": 0.13, "500 K": 0.13, "600 K": 0.13}}, "run_times": ["r²SCAN+rVV10 relaxation, perturbation theory and Allen–Feldman sums in our DFT code (100 atoms): 3,167 s on 16 vCPUs (AMD EPYC)."]}